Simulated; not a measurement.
{"formula": "ZrNb", "space_group": "P4/nmm", "property": "relaxed structure and formation energy", "method": {"name": "r²SCAN", "program": "dft", "known_error": "On alloys and other crystals with few anions or none in our tests, it missed measured formation enthalpies by 0.05 eV per atom and volumes by 1.5% on average. Its competing phases and elements may have used one too. Put on one zero, their energies agreed within 0.13 meV per atom in nine of ten, but about one magnetic run in fifty ended in another state."}, "notes": ["A learned potential took the relaxation's first steps, and DFT finished it. No distortion of lower symmetry was looked for, except any that an order of spins or orbitals brings, so the crystal may be unstable against one.", "The hull is built from a list of measured and predicted phases of these elements, in the same method. Most of those were relaxed by a learned potential and then loosely by DFT, which in a few left the potential's cell as it was.", "In our tests the cohesive energies of 22 transition metals missed by 0.4 eV per atom on average, and a compound carries its elements' errors in proportion.", "The states at the Fermi level are averaged over about 0.1 eV.", "The formation energy is relative to ω-Zr (lower in r²SCAN than its usual form) and bcc Nb."], "structure": {"origin_choice": 2, "cell": {"a": 3.379, "c": 7.212}, "sites": [["Zr", "2c", 0.25, 0.25, 0.146], ["Nb", "2c", 0.25, 0.25, 0.5995]], "relaxed_in": "r²SCAN", "before_relaxation": {"source": "a calculated one from the Alexandria database", "space_group": "P4/nmm", "origin_choice": 2, "cell": {"a": 3.39, "c": 7.188}, "sites": [["Zr", "2c", 0.25, 0.25, 0.1449], ["Nb", "2c", 0.25, 0.25, 0.6007]]}}, "values": {"formation_energy_eV_per_atom": 0.055, "energy_above_hull_meV_per_atom": 55, "cohesive_energy_eV_per_atom": 6.01, "band_gap_eV": 0.0, "states_at_fermi_level_per_eV_per_atom": 1.38, "unenhanced_sommerfeld_coefficient_mJ_per_K2_per_mol_of_atoms": 3.26, "density_g_per_cm3": 7.43, "volume_Å3_per_atom": 20.59, "magnetic_order": "none", "dimensions_of_bonding": 3, "is_polar": false, "nearest_neighbours_Å": {"Nb–Nb": 2.79, "Zr–Nb": 3.01}, "neighbours": {"Zr": "5 Nb (4 at 3.01 and 1 at 3.27 Å) and 8 Zr (4 at 3.19 and 4 at 3.38 Å)", "Nb": "8 Nb (4 at 2.79 and 4 at 3.38 Å) and 5 Zr (4 at 3.01 and 1 at 3.27 Å)"}, "lowest_mixture_of_other_formulas": [{"formula": "Nb", "share_of_atoms": 0.5}, {"formula": "Zr", "share_of_atoms": 0.5}], "energy_above_that_mixture_meV_per_atom": 55}, "measured": ["Measured on Nb0.5Zr0.5 (alloy, Im-3m): Sommerfeld coefficient 8.5 mJ/(K²·mol of atoms) (polycrystal, arc-melted, annealed at 1000 C).", "Measured on Nb0.5Zr0.5 (alloy, bcc, Im-3m): Sommerfeld coefficient 8.3 mJ/(K²·mol of atoms)."], "notes_on_the_results": {"notes": ["Learned potentials relaxed some other structures of this formula and put them higher, and DFT didn't calculate them. The nearest is in space group Cmmm, and is estimated to lie about 85 meV per atom higher.", "The relaxed crystal is itself among the listed phases, one from Alexandria.", "No lower state came from starting with parallel or opposed spins."]}, "run_times": {"relaxation_and_ground_state": ["The learned potential PET-MAD, first guess at the structure, which DFT may not use (4 atoms): 13 s on 4 vCPUs (AMD EPYC).", "r²SCAN single point, 16 runs: from 5 s (4 atoms, 486 k-points, light settings) to 18 s (8 atoms, 256 k-points, spin-polarised, light settings) on 4 vCPUs (AMD EPYC), summing to 2.7 min.", "r²SCAN single point (8 atoms, 256 k-points, spin-polarised, light settings): 9 s on 16 vCPUs (AMD EPYC).", "r²SCAN relaxation (4 atoms, 432 k-points, 6 steps): 12 s on 4 vCPUs (AMD EPYC).", "r²SCAN relaxation (4 atoms, 2,560 k-points, 6 steps): 14 s on 16 vCPUs (AMD EPYC).", "r²SCAN single point with band energies (4 atoms, 512 k-points, bands at 228 k-points): 9 s on 4 vCPUs (AMD EPYC).", "Together these used 19 vCPU-minutes."]}}